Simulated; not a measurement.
{"series": "The ions of MoClₙ(PMe3)2, in the gas", "what_changes": "the number of Cl ligands, n", "about": "These values are gathered from the members' own records, and the series may have further members that aren't given here. A pair of members is compared in the methods that have both. The methods disagree on it if two put it in opposite orders, each by more than any stated margin, and it's otherwise too close to tell if one is within that margin. Signs are counted likewise. A percentage is null where the mean size is within the margin. Agreement between methods doesn't show that they're right.", "quantities": [{"quantity": "the vertical ionisation energy, in eV", "methods_and_checks": ["Single points in PySCF, in a triple-zeta basis with diffuse functions (quadruple zeta for CCSD(T)), on ωB97X-D3(BJ) structures, with a shared spin–orbit shift and, unless the value is vertical, zero-point energy. A member may never have been made. The check that follows covers only the members that are marked as within it. On 24 measured vertical ionisation energies of transition metals' compounds (d⁰ and d¹⁰ halides and oxides, metallocenes and two carbonyls), ωB97M-V is off by a mean of 0.22 eV (2.3%), which passes the limit of 5% that was set beforehand, as do its trends."], "members": [{"member": "Mo(PMe3)2", "ωB97M-V": 4.11, "PBE0-D3(BJ)": 3.77, "r²SCAN-D4": 3.77, "B2GP-PLYP-D3(BJ)": 4.01}, {"member": "MoCl(PMe3)2", "ωB97M-V": 5.55, "PBE0-D3(BJ)": 5.41, "r²SCAN-D4": 5.41, "B2GP-PLYP-D3(BJ)": 5.58}, {"member": "MoCl2(PMe3)2", "note": "The methods disagree on the spin of MoCl2(PMe3)2: the triplet is lower in r²SCAN-D4 and B2GP-PLYP-D3(BJ), by up to 0.11 eV. The relaxed MoCl2(PMe3)2 is taken as the quintet in every method.", "ωB97M-V": 6.73, "PBE0-D3(BJ)": 6.62, "r²SCAN-D4": 6.49, "B2GP-PLYP-D3(BJ)": 6.62}, {"member": "MoCl3(PMe3)2", "ωB97M-V": 6.94, "PBE0-D3(BJ)": 6.74, "r²SCAN-D4": 6.54, "B2GP-PLYP-D3(BJ)": 6.68}, {"member": "MoCl4(PMe3)2", "note": "ωB97M-V lies 0.34 eV outside the other functionals' range for this value, so the main value is unsure. In smaller compounds of transition metals where it did so, CCSD(T) usually lay towards the others.", "ωB97M-V": 7.98, "PBE0-D3(BJ)": 7.63, "r²SCAN-D4": 7.34, "B2GP-PLYP-D3(BJ)": 7.49}], "agreement": {"margin": 0.05, "all methods": {"on_each_member's_sign": {"agree": 5, "disagree": 0}, "on_each_pair's_order": {"agree": 9, "disagree": 0, "too_close_to_tell": 1}}, "PBE0-D3(BJ) against ωB97M-V": {"on_each_member's_sign": {"agree": 5, "disagree": 0}, "on_each_pair's_order": {"agree": 10, "disagree": 0}, "mean_difference": -0.228, "mean_absolute_difference_as_percent_of_the_mean_size": 3.6, "mean_absolute_difference_in_changes_between_members_as_percent_of_their_mean_size": 7.4}, "r²SCAN-D4 against ωB97M-V": {"on_each_member's_sign": {"agree": 5, "disagree": 0}, "on_each_pair's_order": {"agree": 9, "disagree": 0, "too_close_to_tell": 1}, "mean_difference": -0.352, "mean_absolute_difference_as_percent_of_the_mean_size": 5.6, "mean_absolute_difference_in_changes_between_members_as_percent_of_their_mean_size": 12.7}, "B2GP-PLYP-D3(BJ) against ωB97M-V": {"on_each_member's_sign": {"agree": 5, "disagree": 0}, "on_each_pair's_order": {"agree": 10, "disagree": 0}, "mean_difference": -0.186, "mean_absolute_difference_as_percent_of_the_mean_size": 3.2, "mean_absolute_difference_in_changes_between_members_as_percent_of_their_mean_size": 13.1}}}, {"quantity": "the adiabatic ionisation energy, in eV", "methods_and_checks": ["Single points in PySCF, in a triple-zeta basis with diffuse functions (quadruple zeta for CCSD(T)), on ωB97X-D3(BJ) structures, with a shared spin–orbit shift and, unless the value is vertical, zero-point energy. A member may never have been made. Each ion has the lowest form that any start reached. Other isomers weren't searched for, and may lie lower. The check that follows covers only the members that are marked as within it. On 23 measured adiabatic ionisation energies of transition metals' compounds (small oxides, carbonyls, Cp compounds and three monofluorides), ωB97M-V is off by a mean of 0.22 eV (2.9%), which passes the limit of 5% that was set beforehand, as do its trends."], "members": [{"member": "Mo(PMe3)2", "ωB97M-V": 4.03, "PBE0-D3(BJ)": 3.7, "r²SCAN-D4": 3.7, "B2GP-PLYP-D3(BJ)": 3.93}, {"member": "MoCl(PMe3)2", "ωB97M-V": 5.15, "PBE0-D3(BJ)": 5.06, "r²SCAN-D4": 5.1, "B2GP-PLYP-D3(BJ)": 5.23}, {"member": "MoCl2(PMe3)2", "note": "The methods disagree on the spin of MoCl2(PMe3)2: the triplet is lower in r²SCAN-D4 and B2GP-PLYP-D3(BJ), by up to 0.11 eV. The relaxed MoCl2(PMe3)2 is taken as the quintet in every method. The methods disagree on the spin of MoCl2(PMe3)2⁺: the doublet is lower in B2GP-PLYP-D3(BJ), by up to 0.06 eV. The relaxed MoCl2(PMe3)2⁺ is taken as the quartet in every method.", "ωB97M-V": 6.02, "PBE0-D3(BJ)": 5.83, "r²SCAN-D4": 5.71, "B2GP-PLYP-D3(BJ)": 5.83}, {"member": "MoCl3(PMe3)2", "ωB97M-V": 6.1, "PBE0-D3(BJ)": 5.92, "r²SCAN-D4": 5.83, "B2GP-PLYP-D3(BJ)": 5.84}, {"member": "MoCl4(PMe3)2", "ωB97M-V": 7.4, "PBE0-D3(BJ)": 7.14, "r²SCAN-D4": 7.04, "B2GP-PLYP-D3(BJ)": 6.99}], "agreement": {"margin": 0.05, "all methods": {"on_each_member's_sign": {"agree": 5, "disagree": 0}, "on_each_pair's_order": {"agree": 9, "disagree": 0, "too_close_to_tell": 1}}, "PBE0-D3(BJ) against ωB97M-V": {"on_each_member's_sign": {"agree": 5, "disagree": 0}, "on_each_pair's_order": {"agree": 10, "disagree": 0}, "mean_difference": -0.21, "mean_absolute_difference_as_percent_of_the_mean_size": 3.7, "mean_absolute_difference_in_changes_between_members_as_percent_of_their_mean_size": 7.3}, "r²SCAN-D4 against ωB97M-V": {"on_each_member's_sign": {"agree": 5, "disagree": 0}, "on_each_pair's_order": {"agree": 10, "disagree": 0}, "mean_difference": -0.264, "mean_absolute_difference_as_percent_of_the_mean_size": 4.6, "mean_absolute_difference_in_changes_between_members_as_percent_of_their_mean_size": 8.8}, "B2GP-PLYP-D3(BJ) against ωB97M-V": {"on_each_member's_sign": {"agree": 5, "disagree": 0}, "on_each_pair's_order": {"agree": 9, "disagree": 0, "too_close_to_tell": 1}, "mean_difference": -0.176, "mean_absolute_difference_as_percent_of_the_mean_size": 3.6, "mean_absolute_difference_in_changes_between_members_as_percent_of_their_mean_size": 14.8}}}, {"quantity": "the adiabatic electron affinity, in eV", "methods_and_checks": ["Single points in PySCF, in a triple-zeta basis with diffuse functions (quadruple zeta for CCSD(T)), on ωB97X-D3(BJ) structures, with a shared spin–orbit shift and, unless the value is vertical, zero-point energy. A member may never have been made. Each ion has the lowest form that any start reached. Other isomers weren't searched for, and may lie lower. The check that follows covers only the members that are marked as within it. On 36 measured adiabatic electron affinities of transition metals' compounds (mostly oxides and carbonyls, with only two halides), ωB97M-V is off by a mean of 0.20 eV (9.8%), which passes the limit of 12% that was set beforehand, as do its trends."], "members": [{"member": "Mo(PMe3)2", "note": "In ωB97M-V the anion lies above the neutral and a free electron, so it's at best metastable. The methods disagree on the spin of Mo(PMe3)2⁻: the quartet is lower in B2GP-PLYP-D3(BJ), by up to 0.08 eV. The relaxed Mo(PMe3)2⁻ is taken as the sextet in every method. Mo(PMe3)2⁻ holds its electron so weakly that more diffuse functions might bind it markedly more.", "ωB97M-V": -0.38, "PBE0-D3(BJ)": 0.09, "r²SCAN-D4": 0.28, "B2GP-PLYP-D3(BJ)": -0.11}, {"member": "MoCl(PMe3)2", "ωB97M-V": 0.4, "PBE0-D3(BJ)": 0.44, "r²SCAN-D4": 0.58, "B2GP-PLYP-D3(BJ)": 0.74}, {"member": "MoCl2(PMe3)2", "note": "The methods disagree on the spin of MoCl2(PMe3)2: the triplet is lower in r²SCAN-D4 and B2GP-PLYP-D3(BJ), by up to 0.11 eV. The relaxed MoCl2(PMe3)2 is taken as the quintet in every method. The quartet of MoCl2(PMe3)2⁻ lies too close to its doublet to be sure of its spin.", "ωB97M-V": 0.58, "PBE0-D3(BJ)": 0.58, "r²SCAN-D4": 0.75, "B2GP-PLYP-D3(BJ)": 0.94}, {"member": "MoCl3(PMe3)2", "ωB97M-V": 1.76, "PBE0-D3(BJ)": 1.63, "r²SCAN-D4": 1.68, "B2GP-PLYP-D3(BJ)": 1.79}, {"member": "MoCl4(PMe3)2", "ωB97M-V": 2.9, "PBE0-D3(BJ)": 2.63, "r²SCAN-D4": 2.52, "B2GP-PLYP-D3(BJ)": 2.62}], "agreement": {"margin": 0.05, "all methods": {"on_each_member's_sign": {"agree": 4, "disagree": 1}, "on_each_pair's_order": {"agree": 10, "disagree": 0}}, "PBE0-D3(BJ) against ωB97M-V": {"on_each_member's_sign": {"agree": 4, "disagree": 1}, "on_each_pair's_order": {"agree": 10, "disagree": 0}, "mean_difference": 0.022, "mean_absolute_difference_as_percent_of_the_mean_size": 15.1, "mean_absolute_difference_in_changes_between_members_as_percent_of_their_mean_size": 20.8}, "r²SCAN-D4 against ωB97M-V": {"on_each_member's_sign": {"agree": 4, "disagree": 1}, "on_each_pair's_order": {"agree": 10, "disagree": 0}, "mean_difference": 0.11, "mean_absolute_difference_as_percent_of_the_mean_size": 24.4, "mean_absolute_difference_in_changes_between_members_as_percent_of_their_mean_size": 29.5}, "B2GP-PLYP-D3(BJ) against ωB97M-V": {"on_each_member's_sign": {"agree": 5, "disagree": 0}, "on_each_pair's_order": {"agree": 10, "disagree": 0}, "mean_difference": 0.144, "mean_absolute_difference_as_percent_of_the_mean_size": 21.3, "mean_absolute_difference_in_changes_between_members_as_percent_of_their_mean_size": 20.1}}}, {"quantity": "the peak of the total cross section for ionisation by electrons, in Å²", "methods_and_checks": ["The binary-encounter-Bethe (BEB) model, on PySCF's Hartree–Fock orbitals with its threshold moved to DFT's ionisation energy, or on G₀W₀'s levels from ωB97X-D3(BJ). Both have core potentials beyond Ne. On 1 measured peak cross section of a transition metal's compound, BEB on Hartree–Fock's levels is off by 0.30 Å² (2.0%), but that is too few to judge."], "members": [{"member": "Mo(PMe3)2", "note": "G₀W₀'s first level is over 10% from ωB97M-V's vertical ionisation energy, so the rates, which depend strongly on the threshold, are rougher than usual.", "BEB on Hartree–Fock's levels": 32.8, "BEB on G₀W₀'s levels": 40.7}, {"member": "MoCl(PMe3)2", "BEB on Hartree–Fock's levels": 33.8, "BEB on G₀W₀'s levels": 40.0}, {"member": "MoCl2(PMe3)2", "note": "The methods disagree on the spin of MoCl2(PMe3)2: the triplet is lower in r²SCAN-D4 and B2GP-PLYP-D3(BJ), by up to 0.11 eV. The relaxed MoCl2(PMe3)2 is taken as the quintet in every method.", "BEB on Hartree–Fock's levels": 36.5, "BEB on G₀W₀'s levels": 42.9}, {"member": "MoCl3(PMe3)2", "BEB on Hartree–Fock's levels": 38.1, "BEB on G₀W₀'s levels": 45.2}, {"member": "MoCl4(PMe3)2", "BEB on Hartree–Fock's levels": 41.4, "BEB on G₀W₀'s levels": 48.7}], "agreement": {"BEB on G₀W₀'s levels against BEB on Hartree–Fock's levels": {"on_each_member's_sign": {"agree": 5, "disagree": 0}, "on_each_pair's_order": {"agree": 9, "disagree": 1}, "mean_difference": 6.98, "mean_absolute_difference_as_percent_of_the_mean_size": 19.1, "mean_absolute_difference_in_changes_between_members_as_percent_of_their_mean_size": 20.0}}}, {"quantity": "the mean static electronic polarisability, in Å³", "methods_and_checks": ["ωB97M-V without its VV10 term, in PySCF, with all electrons in x2c-TZVPPall and diffuse functions. The polarisability is the electronic part alone, from the dipole in small static fields. The check that follows covers only the members that are marked as within it. On 16 measured polarisabilities (of hydrides, halides, three metallocenes and OsO4), ωB97M-V is off by a mean of 0.31 Å³ (3.6%), which passes the limit of 6% that was set beforehand, as do its trends."], "members": [{"member": "Mo(PMe3)2", "ωB97M-V": 36.2}, {"member": "MoCl(PMe3)2", "ωB97M-V": 29.3}, {"member": "MoCl2(PMe3)2", "note": "The methods disagree on the spin of MoCl2(PMe3)2: the triplet is lower in r²SCAN-D4 and B2GP-PLYP-D3(BJ), by up to 0.11 eV. The relaxed MoCl2(PMe3)2 is taken as the quintet in every method.", "ωB97M-V": 29.8}, {"member": "MoCl3(PMe3)2", "ωB97M-V": 31.3}, {"member": "MoCl4(PMe3)2", "ωB97M-V": 34.4}]}]}